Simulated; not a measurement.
{"formula": "Tl3Sc2SbSe6", "space_group": "C2/m", "property": "Mössbauer parameters", "of": {"nucleus": "121Sb"}, "method": {"name": "r²SCAN+rVV10", "program": "dft", "known_error": "In our tests its isomer shifts missed 16 measured ones by 0.5 mm/s on average, and its quadrupole couplings missed 83 measured ones of various elements, three of them Sb's, by 10% in the median."}, "notes": ["The parameters are for atoms at rest. Velocities are for the γ ray of 37.13 keV. The coupling is eQVzz, for the ground level's tabulated quadrupole moment Q of −543 mb (Stone, IAEA, INDC(NDS)-0833, 2021).", "The isomer shift is against InSb, from the density at the nucleus by a straight line that is fitted to the measured shifts of 16 sites. In our tests that line put InSb itself at +0.47 mm/s, and not at zero. How well it ranks similar crystals hasn't been tested.", "Spin–orbit coupling is left out, which can move the gradients at and beside Tl and Sb. In our tests it moved some heavy elements' by next to nothing, and Bi's in Bi₂Se₃ by over half.", "The remaining notes are on the crystal's structure and ground state.", "Without spin–orbit coupling, a narrow gap in r²SCAN+rVV10 of a compound of Sb, Te, Hg or Tl can be too wide as well as too narrow.", "With spin–orbit coupling a gap in r²SCAN+rVV10 is usually too narrow, so it needn't be nearer the real one than the gap without."], "values": {"sites": {"Sb": {"isomer_shift_mm_per_s": -7.59, "quadrupole_coupling_mm_per_s": 1.57, "Vzz_1e21_V_per_m2": -3.58, "asymmetry": 0.16, "Vzz_axis": "at 54° to its shortest bond (to Se)"}}}, "structure": {"cell": {"a": 6.956, "b": 12.041, "c": 7.954, "beta": 106.92}, "sites": [["Tl", "2a", 0, 0, 0], ["Tl", "4g", 0, 0.3369, 0], ["Sc", "4h", 0, 0.1671, 0.5], ["Sb", "2d", 0, 0.5, 0.5], ["Se", "4i", 0.2196, 0, 0.6977], ["Se", "8j", 0.2397, 0.327, 0.7]], "relaxed_in": "r²SCAN+rVV10", "starting_structure": "a calculated one from the Alexandria database"}, "ground_state": {"method": "r²SCAN+rVV10", "program": "dft", "energy_above_hull_meV_per_atom": 0, "magnetic_order": "none"}, "notes_on_the_results": {"notes": ["By Löwdin's projections, Sb's valence shell holds 1.92 s and 2.37 p electrons, of which the p orbital along the axis of Vzz holds 0.81 electrons, and the two across it 0.78 each on average. These counts move charge from anions to cations, so they compare only between sites with like neighbours, and to about 0.03 electron. In our tests an imbalance of under 0.2 electron followed the gradient poorly. In a few test crystals an s electron was worth about −19 mm/s of shift, and a p electron +1."]}, "run_times": {"this_property": ["r²SCAN+rVV10 single point with electric field gradients (12 atoms, 135 k-points): 10 s on 16 vCPUs (AMD EPYC).", "r²SCAN+rVV10 single point (12 atoms, 135 k-points): 10 s on 16 vCPUs (AMD EPYC).", "Together these used 5.3 vCPU-minutes."]}}